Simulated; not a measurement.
{"formula": "Ba3CuSb2O9", "space_group": "C2/m", "property": "magnetic ordering temperature, exchange couplings and magnons", "method": {"name": "r²SCAN+U (U = 3 eV on Cu) fit to collinear orders' energies, with a classical Monte Carlo", "program": "The DFT code and UppASD 6.0.2", "known_error": "Our tests had too few crystals with such spins to give its error."}, "notes": ["The couplings are from the energies of collinear orders, with the relaxed crystal held. 13 runs were made, in cells of up to 60 atoms. The k-meshes have 12 to 24 points.", "Without a U, this fit gave KCuF₃ five times its measured temperature, so with spins on Cu its temperatures may be far too high.", "The Curie–Weiss temperature is much rougher than an ordering temperature, and can have the wrong sign where couplings compete.", "A coupling's neighbours are the number of such pairs that an atom of its first site has, on average.", "With the same couplings, quantum spins S would have mean-field and Curie–Weiss temperatures (S + 1)/S times as large as these classical ones.", "With a U the couplings and magnons may still be too strong. Classical spins order too low, which can hide that in the temperature.", "The values leave out spin–orbit coupling.", "The remaining notes are on the crystal's structure and ground state.", "In our tests on ten oxides and oxychlorides of divalent Cu, the gap in r²SCAN with a U missed measured ones by 0.4 eV on average, and was from 1.0 too narrow to 0.4 too wide.", "r²SCAN+U can choose the wrong magnetic order, or give one to a crystal that really has none.", "With a U, an order of the d orbitals can distort a crystal far more than it really does."], "caution": "Some of these results are doubtful; see the notes after them.", "structure": {"cell": {"a": 9.91, "b": 5.827, "c": 7.113, "beta": 92.14}, "sites": [["Ba", "2a", 0, 0, 0], ["Ba", "4i", 0.3355, 0, 0.3451], ["Cu", "2c", 0, 0, 0.5], ["Sb", "4i", 0.3297, 0, 0.8282], ["O", "2b", 0, 0.5, 0], ["O", "4e", 0.25, 0.25, 0], ["O", "4i", 0.1596, 0, 0.6764], ["O", "8j", 0.093, 0.2588, 0.3219]], "relaxed_in": "r²SCAN+U (U = 3 eV on Cu)", "starting_structure": "a calculated one from the Alexandria database"}, "values": {"neel_temperature_K": 11, "mean_field_temperature_K": 32, "curie_weiss_temperature_K": -62, "model_keeps_the_order": true, "magnon_bandwidth_meV": null, "mean_spins_with_what_they_induce_μB": {"Cu": 1.0}, "chief_couplings": [{"pair": "Cu–Cu", "distance_Å": 5.75, "neighbours": 4, "spins": "opposed", "J_meV": -2.76}, {"pair": "Cu–Cu", "distance_Å": 5.83, "neighbours": 2, "spins": "parallel", "J_meV": -1.56}, {"pair": "Cu–Cu", "distance_Å": 7.11, "neighbours": 2, "spins": "parallel", "J_meV": -0.29}, {"pair": "Cu–Cu", "distance_Å": 9.0, "neighbours": 4, "spins": "opposed", "J_meV": -0.28}, {"pair": "Cu–Cu", "distance_Å": 9.2, "neighbours": 4, "spins": "parallel", "J_meV": -0.07}]}, "ground_state": {"method": "r²SCAN+U", "program": "dft", "energy_above_hull_meV_per_atom": 7, "magnetic_order": "antiferromagnetic"}, "notes_on_the_results": {"notes": ["They are fitted to E = −Σ J e·e over pairs of unit vectors, so a positive J favours parallel spins. There are 5 couplings, out to 9.2 Å, which take in those of longer bonds. The fit misses the energies by 0.10 meV per spin, where those energies span 12 meV per spin.", "All of one atom's couplings add up to: Cu +8.18 meV. In such a sum each counts as positive where it favours this order. In the model, parallel spins lie 12 meV per spin above this order, with the structure held.", "Cooled in UppASD, the model ends in a spiral or canted state, 0.04 meV per spin below this order. That gain is only 0.9% of the cooled state's energy. In that state the Cu–Cu pairs at 5.75 Å that are opposed in this order have a mean cosine of −0.89, and the Cu–Cu pairs at 5.83 Å that are parallel in this order have a mean cosine of +0.57. That is so near to this order that it counts as the same.", "Couplings that oppose this order cancel 33% of those that favour it. The Monte Carlo's figure is sensitive to errors in that share.", "Since this order isn't stable in the model, it has no magnons.", "The remaining notes are on the crystal's structure and ground state.", "The crystal's relaxation began in space group P-3m1 with 15 atoms in the primitive cell, and didn't keep that symmetry.", "The crystal lies 7 meV per atom above another structure of this formula, one from the Materials Project in space group Cc."]}, "run_times": {"this_property": ["r²SCAN+U single point, 13 runs (spin-polarised): from 13 s (30 atoms, 24 k-points) to 41 s (60 atoms, 18 k-points) on 16 vCPUs (AMD EPYC), summing to 6.0 min.", "UppASD, classical Heisenberg Monte Carlo temperature scan with the model's ground state (2 spins and 16 couplings per cell, supercells of some thousands of spins): 53 s on 16 vCPUs (AMD EPYC).", "Together these used 1.8 vCPU-hours."]}}